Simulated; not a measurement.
{"formula": "AlTaO4", "space_group": "Pbcn", "property": "point defect", "of": {"defect": "interstitial Al"}, "method": {"name": "HSE06 supercell at one k-point, with the atoms held where r²SCAN left them after a search in PBEsol, and corrected for its size", "program": "VASP 6.6.1, with our DFT code for the band gap and the permittivities, and pydefect 0.10.1 for the correction", "known_error": "This sort of defect wasn't checked systematically, but donors' levels deeper than 0.1 eV were 0.3 eV from measured ones on average, and anion vacancies' 0.5 eV."}, "notes": ["Charges from +3 to +1 were calculated, in a supercell of 96 atoms whose images lie 9.5 Å apart. There, at one mean-value k-point, away from Γ, VASP relaxed six defect structures with PBEsol, and then, with r²SCAN, the best at each charge that the defect held. A relaxation stops, often at its first step in the second functional, once it is predicted to gain under 4 meV more in the first or 8 meV in the second, and that gain is counted. One that runs out of steps may have up to 50 meV left. The size correction (after Kumagai and Oba) uses a static permittivity of 17 to 46 by axis.", "Only its likeliest places were calculated, so a lower one may have been missed. Only the nearest neighbours are listed, so longer bonds may be left out.", "In such a compound of Ta, HSE06's gap may be too wide as well as too narrow, and the levels' depths err with it.", "The remaining notes are on the crystal's structure and ground state.", "In a wide-gap oxide of Ti, V, Nb, Ta, Mo or W, the gap in r²SCAN is typically 0 to 15% below the measured edge of absorption, by our tests."], "caution": "Some of these results are doubtful; see the notes after them.", "structure": {"cell": {"a": 4.473, "b": 11.286, "c": 4.759}, "sites": [["Al", "4c", 0, 0.0651, 0.25], ["Ta", "4c", 0, 0.3319, 0.25], ["O", "8d", 0.2261, 0.1873, 0.081], ["O", "8d", 0.2329, 0.0573, 0.5771]], "relaxed_in": "r²SCAN", "starting_structure": "a measured one from the Crystallography Open Database"}, "values": {"host_band_gap_eV": 4.96, "stable_charges": null, "transition_levels": [{"charges": "+3/+2", "above_valence_band_eV": null, "below_conduction_band_eV": null}, {"charges": "+2/+1", "above_valence_band_eV": null, "below_conduction_band_eV": null}, {"charges": "+1/0", "above_valence_band_eV": null, "below_conduction_band_eV": null}]}, "ground_state": {"method": "r²SCAN", "program": "our DFT code", "energy_above_hull_meV_per_atom": 0, "magnetic_order": "none"}, "notes_on_the_results": {"notes": ["VASP then ran HSE06 on two of the defect's structures and on the perfect cell, with the atoms held. Those are the states that were stable in r²SCAN or might become so, and the hybrid hasn't tested any other charge. The valence-band top is the perfect cell's highest level, moved by r²SCAN's step from its k-point to the true top, and the gap of 5.0 eV is HSE06's by our DFT code. These values leave out spin–orbit coupling, which narrows the ground state's gap by 0.02 eV.", "As the Fermi level rises through the gap, the defect's charge seems to go from +3 to +2, then +1, then 0. (+3/+2) isn't settled: at a charge of +2, the study in r²SCAN, with self-interaction taken out, traps its electron, and the hybrid binds it less than that study does, and by under 0.6 eV if at all, on a structure from that study. (+2/+1) isn't settled: at a charge of +2, the study in r²SCAN, with self-interaction taken out, traps its electron, and the hybrid binds it less than that study does, and by under 0.6 eV if at all, on a structure from that study. (+1/0) isn't settled: at a charge of +1, a further electron may well be held like the one before it, but this method can't show by how much. It isn't known whether the defect can turn negative.", "Counting from the valence-band top, the study from r²SCAN's energies, in the same gap, has (+3/+2) at 4.19 eV; (+2/+1) not settled; (+1/0) not settled. That study's energy at a charge of +2 isn't plain r²SCAN's, whose self-interaction tends to spread a carrier. The trapped electron's energy is taken from its orbital, as calculated in the same structure without that carrier. Not all of that study's levels are settled.", "At a charge of +3, it has 6 O at 1.86 to 1.89 Å.", "With self-interaction taken out, the study in r²SCAN traps an electron 0.76 eV from the conduction-band bottom, at a charge of +2. Methods can differ by half an eV or more on such a carrier, even on one structure.", "These further numbers aren't settled. A state at a charge of +2 isn't counted, since a carrier is bound less than in r²SCAN with its self-interaction taken out. If it is counted, then by HSE06's own states, at +3 and +2, (+3/+2) lies 0.42 eV below the conduction-band bottom."]}, "run_times": {"this_property": ["Our DFT code, r²SCAN single point (24 atoms, 40 k-points): 12 s on 4 vCPUs (Intel Xeon Platinum 8259CL).", "Our DFT code, HSE06 single point with band energies (24 atoms, 30 k-points, bands at 3 k-points): 61 s on 16 vCPUs (AMD EPYC).", "Our DFT code, r²SCAN single point with band energies (24 atoms, 108 k-points, bands at 4 k-points): 14 s on 4 vCPUs (AMD EPYC).", "Our DFT code, r²SCAN DFPT Γ-point phonons, permittivity and Born charges with their ground state (24 atoms, 40 k-points, further k-points of its own for the field's response): 39 s on 16 vCPUs (AMD EPYC).", "pydefect, finite-size charge corrections, 13 runs: 2 to 6 s each on 4 vCPUs, summing to 45 s.", "Its runs, timed or not, include those on the perfect crystal, and the semilocal search for the defect's structures."]}}